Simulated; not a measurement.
{"formula": "WFe4Ir", "space_group": "F-43m", "property": "magnetic ground state among collinear orders", "method": {"name": "r²SCAN", "program": "dft", "known_error": "On metals of V to Ni other than oxides and halides in our tests, it told rightly whether a magnet has a net moment or is an antiferromagnet in 82 of 96, made strong magnets' net moments 14% too large on average, and gave moments to 13 of 22 that have no magnetic order. Its competing phases and elements may have used any of our builds. Put on one zero, their energies agreed within 0.13 meV per atom in nine of ten, but about one magnetic run in fifty ended in another state."}, "notes": ["The moments are spins alone, and a site's is that within a sphere whose radius is about 0.4 of its atom's shortest bond.", "The values with spin–orbit coupling rest on a further run, with no atom moved and the spins started along c. All the others leave it out.", "Moments that are too large can reverse the polarisation's sign, as they do in iron.", "r²SCAN puts the magnetic metals Cr, Fe and Co too low in energy beside many of their compounds, so one that has been made can seem unstable, most of all where that element is among its competing phases.", "In our tests r²SCAN made most magnetic metals' net moments too large, a few by over half. A weak moment can be several times too large, and even a large one may not be real.", "The magnetic orders were compared without spin–orbit coupling, which is strong on W, and can change which is lowest."], "caution": "Some of these results are doubtful; see the notes after them.", "structure": {"cell": {"a": 6.686}, "sites": [["W", "4a", 0, 0, 0], ["Fe", "16e", 0.6256, 0.6256, 0.6256], ["Ir", "4c", 0.25, 0.25, 0.25]], "relaxed_in": "r²SCAN", "starting_structure": "a calculated one from the Alexandria database"}, "values": {"magnetic_order": "ferrimagnetic", "kind_of_order_is_decided_in_this_method": true, "net_moment_μB_per_formula_unit": 9.11, "magnetisation_T": 1.42, "site_moments_μB": {"W": -0.73, "Fe": 2.51, "Ir": 0.33}, "spin_polarisation_at_fermi_level_percent": -17, "with_spin_orbit": {"sizes_of_spin_moments_μB": {"W": 0.71, "Fe": 2.5, "Ir": 0.35}, "net_spin_moment_μB_per_formula_unit": 9.15}, "without_it_on_the_same_k_points": {"sizes_of_spin_moments_μB": {"W": 0.74, "Fe": 2.5, "Ir": 0.36}, "net_spin_moment_μB_per_formula_unit": 9.09}, "list_of_orders": [{"order": "parallel spins on Fe with W opposed", "energy_meV_per_magnetic_atom": 0}, {"order": "spins opposed in none of the Fe–Fe pairs at 2.35 Å and half at 2.37 Å", "energy_meV_per_magnetic_atom": 136}, {"order": "spins opposed in half of the Fe–Fe pairs at 2.35 Å and none at 2.37 Å", "energy_meV_per_magnetic_atom": 178}, {"order": "spins opposed in none of the Fe–Fe pairs at 2.35 Å and 2/3 at 2.37 Å", "energy_meV_per_magnetic_atom": 194}]}, "ground_state": {"method": "r²SCAN", "program": "dft", "energy_above_hull_meV_per_atom": 149}, "notes_on_the_results": {"notes": ["By their coarse meshes of k-points, the list's energies can be several meV off.", "The polarisation is averaged over about 0.1 eV, and is negative since it favours the minority spin.", "This is the lowest state found from nine collinear starts. The list's distances and energies, per Fe, are from rougher runs with fewer k-points, on the structure relaxed from parallel spins. With the two compared states relaxed and with the full k-points, the best other state whose large spins aren't parallel lies 119 meV per Fe higher. The list leaves out further states, from +228 up."]}}